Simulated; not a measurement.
{"formula": "Nb2VW3Mo6", "space_group": "Immm", "property": "orbital make-up of the electronic states", "method": {"name": "r²SCAN, with Löwdin's projections of the states", "program": "our DFT code", "known_error": "In our tests on 61 crystals, our DFT code and VASP agreed within 0.05 eV on a centre and 1 point on a share nine times in ten, but another choice of orbitals often changes a share by 10 to 60% of itself, and typically moves a centre by 0.1 eV, or by 0.3 for an early metal's d and 0.7 for a metal's p."}, "notes": ["Our DFT code projects the states on free atoms' orbitals, made orthogonal by Löwdin's method, and our own script averages over energy, so counts and shares are approximate.", "A shell's centre is the mean energy of the middle 80% of its filled states, over all its element's atoms, and its marks are the means around their 10% and 90% points. Its count includes its share of the bonds, so a formally empty shell has one too.", "Energies are from the Fermi level, and states are counted down to −17 eV. A shell may have gaps between its marks, so its centre is a mean and needn't be a level. Weight in a distant band can pull a mark far out, and the centre too.", "Densities of states are of both spins, and are converged to about 5%, except beside narrow peaks and in dips. Those at the Fermi level are averaged over about 0.1 eV, so beside a steep edge they take in its tail.", "The rest of the states lies in shells that aren't named, such as most elements' outer s, or in no orbital, as between the atoms. Most metals' empty p shells aren't projected on, so their neighbours' counts and shares take in part of that weight.", "These states are calculated without spin–orbit coupling, which would split W 5d."], "structure": {"cell": {"a": 4.483, "b": 8.942, "c": 9.482}, "sites": [["Nb", "4i", 0, 0, 0.3316], ["V", "2a", 0, 0, 0], ["W", "2d", 0.5, 0, 0.5], ["W", "4j", 0.5, 0, 0.1629], ["Mo", "4h", 0, 0.2543, 0.5], ["Mo", "8l", 0, 0.2498, 0.1653]], "relaxed_in": "r²SCAN", "starting_structure": "a calculated one from the Alexandria database"}, "values": {"filled_shells": {"Nb 4d": {"electrons_per_atom": 4.2, "centre_eV": -2.54, "lower_mark_eV": -4.6, "upper_mark_eV": -0.8}, "V 3d": {"electrons_per_atom": 3.8, "centre_eV": -1.8, "lower_mark_eV": -3.8, "upper_mark_eV": -0.6}, "W 5d": {"electrons_per_atom": 4.9, "centre_eV": -2.59, "lower_mark_eV": -4.4, "upper_mark_eV": -0.9}, "Mo 4d": {"electrons_per_atom": 5.2, "centre_eV": -2.64, "lower_mark_eV": -4.5, "upper_mark_eV": -0.9}}, "states_at_the_fermi_level_per_eV_per_atom": 0.44, "mean_states_per_eV_per_atom_in_ranges_from_the_fermi_level": {"−1.5 to 0 eV": 0.95, "−0.3 to 0 eV": 0.45, "0 to 0.3 eV": 0.44, "0 to 1.5 eV": 0.69}, "shares_at_the_fermi_level_percent": {"Mo 4d": 41, "W 5d": 17, "Nb 4d": 12, "V 3d": 10, "the rest": 20}, "states_at_the_fermi_level_per_eV_per_atom_of_its_element": {"Nb 4d": 0.33, "V 3d": 0.52, "W 5d": 0.29, "Mo 4d": 0.36}}, "ground_state": {"method": "r²SCAN", "program": "our DFT code", "energy_above_hull_meV_per_atom": 39, "magnetic_order": "none"}, "notes_on_the_results": {"notes": ["Within 1.5 eV of the Fermi level the density of states, per eV and atom and averaged over about 0.1 eV, is highest (1.55) at −1.45 eV. Within 1.5 eV of the Fermi level it is lowest (0.42) at −0.05 eV."]}, "run_times": {"this_property": ["Our DFT code, r²SCAN single point with density of states (12 atoms, 9×9×9 k-mesh, 16×16×16 k-mesh for the density of states): 67 s on 16 vCPUs (AMD EPYC)."]}}